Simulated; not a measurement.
{"formula": "La4P2TeS", "space_group": "P2/m", "property": "relaxed structure and formation energy", "method": {"name": "r²SCAN+rVV10", "program": "dft"}, "notes": ["A learned potential took the relaxation's first steps, and DFT finished it. No distortion of lower symmetry was looked for, except any that an order of spins or orbitals brings, so the crystal may be unstable against one.", "The values with spin–orbit coupling rest on a further run, with no atom moved. All the others leave it out.", "The hull is built from a list of measured and predicted phases of these elements, in the same method. Most of those were relaxed by a learned potential and then loosely by DFT, which in a few left the potential's cell as it was.", "The states at the Fermi level are averaged over about 0.1 eV.", "A label such as La1 counts that element's sites, in the structure's order.", "The formation energy is relative to double hcp La, black P (measured enthalpies usually start from red P or else from white P, which lies higher), trigonal Te and orthorhombic S₈.", "Our list of phases has no other structure of this formula, so none was compared."], "values": {"formation_energy_eV_per_atom": -2.021, "energy_above_hull_meV_per_atom": 35, "cohesive_energy_eV_per_atom": 5.72, "band_gap_eV": 0.0, "states_at_fermi_level_per_eV_per_atom": 0.41, "unenhanced_sommerfeld_coefficient_mJ_per_K2_per_mol_of_atoms": 0.96, "density_g_per_cm3": 5.65, "volume_Å3_per_atom": 28.56, "magnetic_order": "none", "formation_energy_with_spin_orbit_eV_per_atom": -2.021, "band_gap_with_spin_orbit_eV": 0.0, "states_at_fermi_level_with_spin_orbit_per_eV_per_atom": 0.41, "dimensions_of_bonding": 3, "is_polar": false, "nearest_neighbours_Å": {"La–P": 2.93, "La–S": 3.09, "La–Te": 3.18}, "neighbours": {"La1": "3 P (2 at 2.93 and 1 at 3.03 Å), 1 S at 3.09 Å, 2 Te at 3.19 Å and 1 La at 3.99 Å [LaP₃STe₂ octahedron, angles 85 to 94°]", "La2": "3 P (1 at 2.93 and 2 at 3.02 Å), 2 S at 3.09 Å and 1 Te at 3.18 Å [LaP₃S₂Te octahedron]", "P1": "6 La (4 at 3.02 and 2 at 3.03 Å)", "P2": "6 La at 2.93 Å", "Te": "6 La (2 at 3.18 and 4 at 3.19 Å)", "S": "6 La at 3.09 Å"}, "lowest_mixture_of_other_formulas": [{"formula": "La2PS", "space_group": "R-3m", "share_of_atoms": 0.5, "formation_energy_eV_per_atom": -2.199, "structure_is_by_analogy": true}, {"formula": "La2PTe", "space_group": "R-3m", "share_of_atoms": 0.5, "formation_energy_eV_per_atom": -1.913, "structure_is_from": "Alexandria"}], "energy_above_that_mixture_meV_per_atom": 35}, "structure": {"cell": {"a": 7.46, "b": 4.296, "c": 7.547, "beta": 109.13}, "sites": [["La", "2m", 0.2682, 0, 0.7731], ["La", "2n", 0.2548, 0.5, 0.2343], ["P", "1a", 0, 0, 0], ["P", "1e", 0.5, 0.5, 0], ["Te", "1f", 0, 0.5, 0.5], ["S", "1g", 0.5, 0, 0.5]], "relaxed_in": "r²SCAN+rVV10", "before_relaxation": {"source": "a calculated one from the Alexandria database", "space_group": "P2/m", "cell": {"a": 7.468, "b": 4.302, "c": 7.571, "beta": 109.13}, "sites": [["La", "2m", 0.2687, 0, 0.7741], ["La", "2n", 0.2547, 0.5, 0.2334], ["P", "1a", 0, 0, 0], ["P", "1e", 0.5, 0.5, 0], ["Te", "1f", 0, 0.5, 0.5], ["S", "1g", 0.5, 0, 0.5]]}}, "notes_on_the_results": {"notes": ["Through its 3 P, 2 Te and 1 S, La1 shares edges with 12 La, and corners with 6 La (La–P/S/Te–La 180°). Through its 3 P, 1 Te and 2 S, La2 shares edges with 12 La, and corners with 6 La (La–P/S/Te–La 180°).", "No lower state came from starting with parallel spins."], "on_the_method": {"known_error": "On compounds with a large volume per atom in our tests, it missed measured formation enthalpies by 0.06 eV per atom and volumes by 1.7% on average. Its competing phases and elements may have used any of our builds. Put on one zero, their energies agreed within 0.13 meV per atom in nine of ten, but about one magnetic run in fifty ended in another state."}}, "run_times": {"relaxation_and_ground_state": ["The learned potential PET-MAD, first guess at the structure, which DFT may not use (8 atoms): 14 s on 4 vCPUs (AMD EPYC).", "r²SCAN+rVV10 single point, 2 runs (8 atoms): 13 s (128 k-points, light settings) and 14 s (48 k-points, spin-polarised) on 4 vCPUs.", "r²SCAN+rVV10 single point, 3 runs (8 atoms): from 7 s (384 k-points) to 11 s (128 k-points, spin-polarised, light settings) on 16 vCPUs (AMD EPYC), summing to 27 s.", "r²SCAN+rVV10 relaxation, 2 runs (8 atoms, 4 steps): 10 s (168 k-points) and 15 s (384 k-points) on 16 vCPUs (AMD EPYC).", "r²SCAN+rVV10 single point with band energies (8 atoms, 224 k-points, bands at 311 k-points): 13 s on 16 vCPUs (AMD EPYC).", "r²SCAN+rVV10 single point with density of states (8 atoms, 80 k-points, 640-point k-mesh for the density of states): 10 s on 16 vCPUs (AMD EPYC).", "r²SCAN+rVV10+SOC single point with density of states (8 atoms, 80 k-points, 640-point k-mesh for the density of states): 25 s on 16 vCPUs (AMD EPYC).", "Together these used 29 vCPU-minutes."]}}